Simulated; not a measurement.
{"title": "CCl₄ breaking its C–Cl bond, on bare Ir(111)", "sort": "an etchant's dissociation", "process": "chemical etching, by neutral molecules or atoms in a vacuum, with no ions, light or solvent", "equation": "the surface + CCl₄(g) → CCl (on 1 Ir) + Cl (on 1 Ir) + 2 Cl (each on 3 Ir)", "notation": "A star marks an atom that is bound to the rest of the solid, a dot a dangling bond, and (g) one molecule or atom in the gas.", "surface": "bare Ir(111).", "molecules": ["CCl₄, carbon tetrachloride"], "series": [{"series": "A molecule breaks one of its bonds on a bare surface (the surface: bare Ir(111))", "what_changes": "the etchant", "here": "CCl₄"}, {"series": "A molecule breaks one of its bonds on a bare surface (the etchant: CCl₄)", "what_changes": "the surface and its site", "here": "bare Ir(111)"}], "method": {"slab": "The slab was cut from the bulk crystal, with 4 atomic layers. The lowest 2 are held at the bulk's places. For this record DFT relaxed all but the 32 held atoms of the slab's 64 (Ir₆₄), in a periodic cell of 10.84 by 10.84 Å at 120° (1.02 nm²) that is 25 Å high.", "dft": "Plane-wave PAW DFT, with a cutoff of 570 eV (around which the plane waves fade out), a 3×3 mesh of k-points shifted from Γ by 0.5 and 0.5 of a step, Gaussian smearing of 0.2 eV and a dipole correction. Each gas is one molecule in a box, at the same cutoff. Structures were converged on r²SCAN+rVV10's own forces, to 0.03 eV/Å unless a doubt says otherwise, by our optimiser, in which a learned potential only chooses the next point. Each energy is then a single point with a search for lower electronic states, magnetic ones included. The values in rev-vdW-DF2 and RPBE are such single points on r²SCAN+rVV10's structures, and not those methods' own minima or saddles. RPBE has no dispersion term, so can put a state that dispersion binds, as it does a large adsorbed molecule, far too high.", "search": "Paths were searched with the potential PET-MAD (PET-MAD-S 1.6, learned from r²SCAN without spin), with D3(BJ) added. From 2 choices of reacting atoms it relaxed 109 poses with the bonds half made, tried to climb from 16 of them to saddles, and drove the bonds from 10 other starts, and found 23 paths, repeats included. The choices were of these sorts: with only Cl drawn to Ir; with Cl drawn to Ir and C to Ir. 6 of the lowest paths were then tried in DFT. The record gives one that runs downhill from the gas if there is one, and otherwise the lowest, preferring those without side reactions. Each saddle has a negative curvature in DFT, and was followed down on both sides. A lower path, or another reaction altogether, may exist. Any barrier between the gas and the path's start wasn't searched for in DFT. Beside those counts, a second search from 34 new starts, with another learned potential, offered DFT one further path. The path that is given came from it. The lowest product was sought from poses of the whole gas, and then by 1142 relaxations in another learned potential, with the fragments set down at random sites or as in like cases' products. DFT relaxed 11 of the forms that those searches gave. The times that are listed leave out those searches' runs on the potentials.", "zero_point_terms": "They are harmonic, from the vibrations of 6 atoms at and around the reacting bonds, with all the others held.", "warnings": "The optimiser's points go through the program's interface for dynamics, which can warn of a trajectory's energy whenever the search jumps to an unrelated structure. A real change of electronic state at a given structure shows against its single point, and is then listed as a doubt."}, "known_errors": ["This sort of step hasn't been checked against measurements. Where 17 saddles from the same search were set against experiments, mostly for small molecules on silicon and metals, r²SCAN+rVV10's energy from the gas was off by 0.38 eV on average (70% of their mean size), and too low in 16. In a related check of 14 measured bonds of H, O, Cl and I atoms to metals, r²SCAN+rVV10 overbound by a mean 12% (28% in the four with a halogen), where RPBE erred by 5%.", "In a random 44 steps with a whole barrier, a harder search from another seed moved that by a mean 0.04 eV (3%), and lowered no highest saddle by over 0.05 eV, but in two it found only a barrier 0.3 or 0.5 eV (5 or 48%) higher. Of eight with a partial or stray path, it lowered one by 1.05 eV (75% of those barriers' mean). Of 11 with no barrier, it gave a saddle in one. ", "Energies are electronic ones, extrapolated to no smearing, with no zero-point, thermal or entropy terms and no spin–orbit coupling. They hold for this slab and coverage, and the slab's size wasn't varied for this case.", "In tests on other adsorbates, a slab of six planes bound them more strongly than this one, by a mean 0.11 eV in r²SCAN+rVV10 (5% for CO)."], "doubts": ["Some of these results are doubtful; see the notes after them."], "reacting_bonds": {"mechanism_searched": "One C–Cl bond parts. The halves were drawn towards open atoms of the surface, but are free to end anywhere, or to part further.", "site_and_mechanism": "with only Cl drawn to Ir", "bonds_to_break": ["Cl66–C65"], "pairs_that_the_search_drew_together": ["Ir49–Cl66"]}, "outcome": "One saddle was found on the path. The lowest product found with the same fragments as the path's end is CCl (on 3 Ir) + 3 Cl (each on 3 Ir). The lowest product found with just one bond parted gives -1.08 eV in r²SCAN+rVV10, but has a poor site or pose, and from a better one its fragments parted further as DFT relaxed them. DFT also met a product that has parted less than the one given, CCl₂ + 2 Cl, for a reaction energy of -3.78 eV in r²SCAN+rVV10.", "values": [{"quantity": "barrier", "definition": "The energy of the saddle less that of the path's start.", "eV": {"r²SCAN+rVV10": 0.16, "rev-vdW-DF2": 0.17, "RPBE": 0.14}, "agreement": "The slab's 2 methods with dispersion span 0.01 eV, or 6% of r²SCAN+rVV10's value.", "zero_point_term_to_add_eV": {"r²SCAN+rVV10": -0.03}}, {"quantity": "saddle's energy from the gas", "definition": "The energy of the saddle less that of the reactants apart. It's negative where the saddle lies below the gas's level.", "eV": {"r²SCAN+rVV10": -0.75, "rev-vdW-DF2": -0.37, "RPBE": 1.06}, "agreement": "The slab's 2 methods with dispersion agree on the sign, and span 0.38 eV, or 51% of r²SCAN+rVV10's value. RPBE, without dispersion, has the opposite sign to r²SCAN+rVV10.", "zero_point_term_to_add_eV": {"r²SCAN+rVV10": -0.03}}, {"quantity": "reverse barrier", "definition": "The energy of the saddle less that of the path's end.", "eV": {"r²SCAN+rVV10": 3.24, "rev-vdW-DF2": 2.86, "RPBE": 2.74}, "agreement": "The slab's 2 methods with dispersion span 0.38 eV, or 12% of r²SCAN+rVV10's value.", "zero_point_term_to_add_eV": {"r²SCAN+rVV10": -0.01}}, {"quantity": "largest rise", "definition": "Each method's own largest rise from one state to a later one, between the reactants and the products, among the states that it calculated. In r²SCAN+rVV10 it's from the path's start to the saddle.", "eV": {"r²SCAN+rVV10": 0.16, "rev-vdW-DF2": 0.17, "RPBE": 1.06}, "agreement": "The slab's 2 methods with dispersion span 0.01 eV, or 6% of r²SCAN+rVV10's value.", "zero_point_term_to_add_eV": {"r²SCAN+rVV10": -0.03}}, {"quantity": "adsorption energy", "definition": "The energy of the path's start less that of the reactants apart. It's negative where the gas binds, before it reacts. Only places near the reacting sites were searched.", "eV": {"r²SCAN+rVV10": -0.91, "rev-vdW-DF2": -0.55, "RPBE": 0.93}, "agreement": "The slab's 2 methods with dispersion agree on the sign, and span 0.36 eV, or 40% of r²SCAN+rVV10's value. RPBE, without dispersion, has the opposite sign to r²SCAN+rVV10.", "zero_point_term_to_add_eV": {"r²SCAN+rVV10": 0.0}}, {"quantity": "reaction energy", "definition": "The energy of the path's end less that of the reactants apart. It's negative where the step releases energy. The product is the minimum in which this path ends, and may not be the lowest.", "eV": {"r²SCAN+rVV10": -3.99, "rev-vdW-DF2": -3.23, "RPBE": -1.68}, "agreement": "The slab's 2 methods with dispersion agree on the sign, and span 0.76 eV, or 19% of r²SCAN+rVV10's value. RPBE, without dispersion, has the same sign as r²SCAN+rVV10.", "zero_point_term_to_add_eV": {"r²SCAN+rVV10": -0.02}}, {"quantity": "reaction energy to the lowest product found", "definition": "The energy of splitting into the same fragments, to the lowest product of a separate search over sites and conformers, which a learned potential proposed and DFT relaxed. No path to that product was calculated. This case's series take this value. In it C65 is bonded to Cl69, Ir58, Ir59 and Ir54; Cl66 is bonded to Ir56, Ir53 and Ir57; Cl67 is bonded to Ir52, Ir63 and Ir64; Cl68 is bonded to Ir51, Ir55 and Ir50.", "eV": {"r²SCAN+rVV10": -5.66, "rev-vdW-DF2": -4.8, "RPBE": -2.98}, "agreement": "The slab's 2 methods with dispersion agree on the sign, and span 0.86 eV, or 15% of r²SCAN+rVV10's value. RPBE, without dispersion, has the same sign as r²SCAN+rVV10."}], "rate_constants": {"about": "log₁₀ of rates in s⁻¹ over one saddle at one site, by harmonic transition-state theory. Each takes its method's energies, and r²SCAN+rVV10's quantum vibrations of the atoms that the zero-point terms cover, with those under 50 cm⁻¹ raised to that. The spread is that of the methods with dispersion. It isn't the whole error, since tunnelling, other paths, anharmonic motion and the other atoms' entropy are left out. None is given where a barrier is too low for the theory, or from a molecule that the method binds by under 3kT. They haven't been checked against measurements, and aren't rates of growth or etching.", "tables": [{"of": "From the gas over the saddle. It's for a free site and an ideal gas at 1 Torr, and holds while adsorbed molecules mostly desorb again. None is given where they would mostly fill the site.", "rates": [{"celsius": 600, "log10_per_second": {"r²SCAN+rVV10": null, "rev-vdW-DF2": 4.0, "RPBE": -4.3}}]}, {"of": "From the path's start over the saddle. The molecule can desorb instead, so this doesn't rank gases by how readily they react.", "rates": [{"celsius": 25, "log10_per_second": {"r²SCAN+rVV10": 10.5, "rev-vdW-DF2": 10.3, "RPBE": null}, "spread_in_decades": 0.2}, {"celsius": 250, "log10_per_second": {"r²SCAN+rVV10": 11.6, "rev-vdW-DF2": 11.5, "RPBE": null}, "spread_in_decades": 0.1}, {"celsius": 600, "log10_per_second": {"r²SCAN+rVV10": 12.2, "rev-vdW-DF2": 12.1, "RPBE": null}, "spread_in_decades": 0.1}]}, {"of": "Backwards from the path's end over the saddle.", "rates": [{"celsius": 25, "log10_per_second": {"r²SCAN+rVV10": -43.0, "rev-vdW-DF2": -36.4, "RPBE": -34.5}, "spread_in_decades": 6.6}, {"celsius": 250, "log10_per_second": {"r²SCAN+rVV10": -19.5, "rev-vdW-DF2": -15.8, "RPBE": -14.7}, "spread_in_decades": 3.7}, {"celsius": 600, "log10_per_second": {"r²SCAN+rVV10": -7.0, "rev-vdW-DF2": -4.8, "RPBE": -4.2}, "spread_in_decades": 2.2}]}]}, "states": {"about": "All of these are r²SCAN+rVV10's, unless a key names another method. An atom's number is its place in the cell, and a bonded neighbour is any atom within about 1.3 times the sum of the covalent radii, which at a saddle can be a mere contact. Energies count from the surface before the step, with any arriving gas far away. An imaginary wavenumber is from DFT's curvature along a direction that the optimiser's model gave, so its size is a lower limit. Stiff vibrations are the harmonic ones above 1300 cm⁻¹, of the atoms around the reacting bonds alone. Atoms' moments are Hirshfeld's. Where a molecule has no bound empty level, its LUMO is a state of its box. A d band's centre is taken from 10 eV below the Fermi level to 5 eV above. The dipole is the whole cell's, and is positive where its positive end is on top.", "in_order": [{"state": "the surface before the step", "is": "a minimum", "bonded_neighbours_Å": {"Ir49": "9 Ir at 2.68 to 2.71"}, "bader_charges_e": {"Ir49": -0.07}, "work_function_eV": 5.63, "d_band_centres_from_the_fermi_level_eV": {"Ir49": -2.39}, "dipole_e_Å": 0.01}, {"state": "the arriving gas", "is": "a molecule of CCl₄", "lengths_Å": {"Cl66–C65": 1.77}, "bonded_neighbours_Å": {"C65": "Cl67 1.77, Cl68 1.77, Cl69 1.77, Cl66 1.77", "Cl66": "C65 1.77"}, "bader_charges_e": {"C65": 0.54, "Cl66": -0.13}, "homo_lumo_gap_eV": {"r²SCAN+rVV10": 5.31}}, {"state": "the path's start", "is": "a minimum", "energy_eV": -0.91, "lengths_Å": {"Cl66–C65": 1.82, "Ir49–Cl66": 2.45}, "bonded_neighbours_Å": {"Ir49": "Cl66 2.45, 9 Ir at 2.70 to 2.77", "C65": "Cl69 1.73, Cl66 1.82, Cl68 1.82, Cl67 1.83", "Cl66": "C65 1.82, Ir49 2.45"}, "bader_charges_e": {"Ir49": 0.01, "C65": 0.43, "Cl66": -0.12, "sum over the atoms from the gas": -0.02}, "work_function_eV": 4.39, "dipole_e_Å": 0.71, "other_bonds_since_the_reactants": "Ir53–Cl68 and Ir54–Cl67 formed"}, {"state": "the saddle", "is": "a saddle", "energy_eV": -0.75, "lengths_Å": {"Cl66–C65": 2.5, "Ir49–Cl66": 2.33}, "imaginary_wavenumber_per_cm": 95, "bonded_neighbours_Å": {"Ir49": "Cl66 2.33, 9 Ir at 2.66 to 2.77", "C65": "Cl69 1.72, Cl68 1.80, Cl67 1.81", "Cl66": "Ir49 2.33"}, "bader_charges_e": {"Ir49": 0.1, "C65": 0.35, "Cl66": -0.35, "sum over the atoms from the gas": -0.39}, "moments_muB": {"cell": 0.55, "Ir49": -0.01, "C65": 0.34, "Cl66": 0.09}, "work_function_eV": 4.89, "dipole_e_Å": 0.42, "other_bonds_since_the_reactants": "Ir53–Cl68 and Ir54–Cl67 formed"}, {"state": "the path's end", "is": "a minimum", "energy_eV": -3.99, "lengths_Å": {"Cl66–C65": 3.98, "Ir49–Cl66": 4.44}, "stiff_vibrations_per_cm": [1305], "bonded_neighbours_Å": {"Ir49": "C65 1.72, 9 Ir at 2.72 to 2.93", "C65": "Cl69 1.61, Ir49 1.72", "Cl66": "Ir60 2.49, Ir61 2.52, Ir57 2.53"}, "bader_charges_e": {"Ir49": 0.24, "C65": 0.02, "Cl66": -0.38, "sum over the atoms from the gas": -1.22}, "work_function_eV": 4.82, "dipole_e_Å": 0.46, "other_bonds_since_the_reactants": "Ir49–C65, Ir53–Cl68, Ir54–Cl67, Ir55–Cl67, Ir57–Cl66, Ir59–Cl67, Ir60–Cl66 and Ir61–Cl66 formed, and C65–Cl67 and C65–Cl68 parted"}]}, "structures": {"about": "Positions in Å of the reacting groups and the atoms that hold them, with the vacuum along +z. The minima and saddles are r²SCAN+rVV10's. The slab is periodic in its plane, so two bonded atoms may be printed a cell apart.", "the path's start": "Ir49 -0.03 6.24 12.62; Ir53 2.74 6.24 12.62; Ir54 1.36 8.64 12.62; Ir55 -0.01 10.98 12.56; Ir57 5.44 6.26 12.56; Ir59 2.72 10.98 12.56; Ir60 -4.07 3.91 12.57; Ir61 -2.73 6.26 12.56; C65 1.35 7.04 15.71; Cl66 -0.13 6.18 15.06; Cl67 1.35 8.75 15.06; Cl68 2.83 6.19 15.07; Cl69 1.35 7.05 17.44", "the saddle": "Ir49 -0.03 6.24 12.59; Ir53 2.74 6.24 12.63; Ir54 1.36 8.64 12.64; Ir55 -0.01 10.97 12.56; Ir57 5.44 6.26 12.56; Ir59 2.72 10.97 12.57; Ir60 -4.07 3.91 12.57; Ir61 -2.75 6.27 12.55; C65 1.45 7.03 15.75; Cl66 -0.38 5.63 14.80; Cl67 1.26 8.69 15.06; Cl68 2.90 6.23 15.06; Cl69 1.51 7.07 17.46", "the path's end": "Ir49 0.00 6.25 12.90; Ir53 2.73 6.25 12.64; Ir54 1.36 8.61 12.56; Ir55 -0.05 10.97 12.59; Ir57 5.41 6.29 12.56; Ir59 2.76 10.97 12.58; Ir60 -4.07 3.90 12.58; Ir61 -2.70 6.28 12.57; C65 -0.16 6.24 14.62; Cl66 -4.06 5.45 14.52; Cl67 1.37 10.16 14.51; Cl68 3.02 6.26 14.96; Cl69 -0.40 6.23 16.21"}, "notes_on_the_results": {"doubts": ["By the path's end, C65–Cl67 and C65–Cl68 parted too. The search didn't ask for that, and the energies include it.", "The single point of the saddle has a force of 0.40 eV/Å, where the run that made its structure had 0.01. That run had no spin, and the single point has moments."]}, "run_times": ["search for the step's paths with the learned potential PET-MAD and D3(BJ) (69 atoms): 1,157 s on 16 vCPUs (AMD EPYC).", "starts for a second search with the learned potential PET-MAD and D3(BJ) (69 atoms): 323 s on 8 vCPUs (AMD EPYC).", "searches for saddles and their ends with a learned potential, and not DFT (69 atoms): 28 s on one shared H100.", "single points on a second search's paths with the learned potential PET-MAD and D3(BJ) (69 atoms): 41 s on 4 vCPUs (AMD EPYC).", "r²SCAN+rVV10 relaxation, with the learned potential PET-MAD choosing the steps, 13 runs (64 to 69 atoms): 191 to 2,413 s each on 16 vCPUs (AMD EPYC, AMD EPYC 9755, Intel Xeon 6975P-C).", "r²SCAN+rVV10 single point, with a search for lower electronic states, 16 runs (64 to 69 atoms): 771 to 1,941 s each on 16 vCPUs (AMD EPYC, AMD EPYC 9755, Intel Xeon, Intel Xeon 6975P-C).", "r²SCAN+rVV10 relaxation of a molecule in the DFT code, with the learned potential PET-MAD choosing the steps (5 atoms): 25 s on 8 vCPUs (AMD EPYC).", "r²SCAN+rVV10 single point of a molecule in the DFT code, with a search for lower electronic states (5 atoms): 27 s on 8 vCPUs (AMD EPYC).", "r²SCAN+rVV10 search for saddles and their ends in the DFT code, with the learned potential PET-MAD choosing the steps (69 atoms): 5,865 s on 16 vCPUs (AMD EPYC).", "rev-vdW-DF2 single point, with a search for lower electronic states, 2 runs (64 to 69 atoms): 479 to 788 s each on 16 vCPUs (AMD EPYC 9755, Intel Xeon).", "RPBE single point, with a search for lower electronic states, 2 runs (64 to 69 atoms): 476 to 718 s each on 16 vCPUs (AMD EPYC, AMD EPYC 9755).", "rev-vdW-DF2 single point of a molecule in the DFT code, with a search for lower electronic states (5 atoms): 25 s on 8 vCPUs (Intel Xeon).", "RPBE single point of a molecule in the DFT code, with a search for lower electronic states (5 atoms): 13 s on 8 vCPUs (Intel Xeon).", "rev-vdW-DF2 single points on 3 structures in the DFT code, with a search for lower electronic states (69 atoms): 1,331 s on 16 vCPUs (Intel Xeon).", "RPBE single points on 3 structures in the DFT code, with a search for lower electronic states (69 atoms): 1,654 s on 16 vCPUs (AMD EPYC).", "r²SCAN+rVV10 force constants by finite differences in the DFT code, 4 runs (64 to 69 atoms): 224 to 1,943 s each on 16 vCPUs (AMD EPYC, Intel Xeon).", "r²SCAN+rVV10 force constants by finite differences in the DFT code (5 atoms): 105 s on 8 vCPUs (Intel Xeon)."]}